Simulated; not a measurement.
{"formula": "Hf2FePdBi2", "space_group": "I-42d", "property": "electric field gradients and quadrupole couplings", "method": {"name": "r²SCAN", "program": "dft", "known_error": "In our tests on 74 crystals, 83 quadrupole couplings of various elements lay typically 10% from the measured ones, and within 25% four times in five, though small ones can be far off."}, "notes": ["The gradients are for atoms at rest. Vzz is the tensor's principal value of largest size. A coupling is the size of eQVzz/h, for the isotope's tabulated quadrupole moment Q (Stone, IAEA, INDC(NDS)-0833, 2021, and for Bi arXiv:2503.19488). The gradients are calculated with harder PAW data than usual, which can change the gradients at elements other than Bi by about a tenth.", "Spin–orbit coupling is left out, which can move the gradients at and beside Hf and Bi. In our tests it moved some heavy elements' by next to nothing, and Bi's in Bi₂Se₃ by over half.", "The remaining notes are on the crystal's structure and ground state.", "r²SCAN puts the magnetic metals Cr, Fe and Co too low in energy beside many of their compounds, so one that has been made can seem unstable, most of all where that element is among its competing phases."], "caution": "Some of these results are doubtful; see the notes after them.", "values": {"sites": {"Hf": {"Vzz_1e21_V_per_m2": -7.18, "asymmetry": 0.87, "isotope": "177Hf", "quadrupole_coupling_size_MHz": 585, "highest_NQR_line_MHz": 115}, "Fe": {"Vzz_1e21_V_per_m2": 0.39, "asymmetry": 0.0}, "Pd": {"Vzz_1e21_V_per_m2": null}, "Bi": {"Vzz_1e21_V_per_m2": -10.7, "asymmetry": 0.86, "Vzz_axis": "at 34° to its shortest bond (to Fe)", "isotope": "209Bi", "quadrupole_coupling_size_MHz": 109, "highest_NQR_line_MHz": 17.0}}}, "structure": {"cell": {"a": 6.327, "c": 12.523}, "sites": [["Hf", "8d", 0.2377, 0.25, 0.125], ["Fe", "4a", 0, 0, 0], ["Pd", "4b", 0, 0, 0.5], ["Bi", "8d", 0.7638, 0.25, 0.125]], "relaxed_in": "r²SCAN", "starting_structure": "a calculated one from the Open Quantum Materials Database"}, "ground_state": {"method": "r²SCAN", "program": "dft", "energy_above_hull_meV_per_atom": 69, "magnetic_order": "none"}, "notes_on_the_results": {"notes": ["In 10²¹ V/m², Vzz comes out as −0.22 (asymmetry 0.00) at Pd. That isn't given as a value, since it's what is left of large parts that cancel, on which our codes have disagreed.", "By Löwdin's projections, Bi's p orbital along the axis of Vzz holds 1.23 electrons, and the two across it 1.22 each on average. These counts move charge from anions to cations, so they compare only between sites with like neighbours, and to about 0.03 electron. In our tests an imbalance of under 0.2 electron followed the gradient poorly.", "Where the asymmetry is near 1, Vzz's sign and axis say little.", "The remaining notes are on the crystal's structure and ground state.", "Spin–orbit coupling narrows the gap in r²SCAN little, if at all. In our tests on such compounds of Pb, Bi or Po, that gap was typically 20 to 30% narrower than HSE06's, which may itself be too wide."]}, "run_times": {"this_property": ["r²SCAN single point with electric field gradients (12 atoms, 147 k-points, 800 eV cutoff): 67 s on 4 vCPUs (AMD EPYC).", "r²SCAN single point (12 atoms, 147 k-points): 32 s on 4 vCPUs (AMD EPYC).", "Together these used 6.6 vCPU-minutes."]}}